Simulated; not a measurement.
{"title": "an adsorbed TaOCl₂ taking Cl from the terrace, and leaving as TaOCl₃, on Ta(110) with 1 Cl on the cell's terrace", "sort": "a metal adatom's uptake of a ligand, and its desorption", "process": "chemical etching, by neutral molecules or atoms in a vacuum, with no ions, light or solvent", "equation": "*TaOCl₂ + *Cl → TaOCl₃(g)", "notation": "A star marks an atom or group that is bound to the metal, and (g) one molecule in the gas. The adatom is written with every ligand that touches it, whether or not that also touches the terrace.", "surface": "Ta(110), with one Ta adatom as *TaOCl₂, and 1 further Cl on the terrace in each cell (0.8 per nm²). A learned potential relaxed 240 arrangements, and DFT 3 of the lowest that have just those ligands on the adatom, a further Cl near it and a whole terrace. The lowest that kept those ligands and the terrace in DFT began the search for paths. But the energies count from a form that r²SCAN+rVV10 puts about 0.11 eV lower. It came from a later check, which compared the minima that DFT had already met with any new ones that a learned potential proposed and DFT relaxed, with the further Cl at any distance. Another may be lower still.", "series": [{"series": "A metal's adatom takes a ligand from the terrace and desorbs (the element that it takes: Cl; the atoms of that element that it already has: 2; its other ligands, which are O atoms: 1; the atoms of that element on the cell's terrace: 1)", "what_changes": "the metal and its face", "here": "Ta on Ta(110)"}, {"series": "A metal's adatom takes a ligand from the terrace and desorbs (the metal and its face: Ta on Ta(110); the atoms of that element that it already has: 2; its other ligands, which are O atoms: 1; the atoms of that element on the cell's terrace: 1)", "what_changes": "the element that it takes", "here": "Cl"}, {"series": "A metal's adatom takes a ligand from the terrace and desorbs (the metal and its face: Ta on Ta(110); the element that it takes: Cl; its other ligands, which are O atoms: 1; the atoms of that element on the cell's terrace: 1)", "what_changes": "the atoms of that element that it already has", "here": 2}, {"series": "A metal's adatom takes a ligand from the terrace and desorbs (the metal and its face: Ta on Ta(110); the element that it takes: Cl; the atoms of that element that it already has: 2; the atoms of that element on the cell's terrace: 1)", "what_changes": "its other ligands, which are O atoms", "here": 1}, {"series": "A metal's adatom takes a ligand from the terrace and desorbs (the metal and its face: Ta on Ta(110); the element that it takes: Cl; the atoms of that element that it already has: 2; its other ligands, which are O atoms: 1)", "what_changes": "the atoms of that element on the cell's terrace", "here": 1}], "method": {"slab": "The slab was cut from the bulk crystal, with 4 atomic layers. The lowest 2 are held at the bulk's places. For this record DFT relaxed all but the 32 held atoms of the slab's 69 (Ta₆₅OCl₃), in a periodic cell of 11.41 by 11.41 Å at 109° (1.23 nm²) that is 25 Å high.", "dft": "Plane-wave PAW DFT, with a cutoff of 540 eV (around which the plane waves fade out), a 3×3 mesh of k-points shifted from Γ by 0.5 and 0.5 of a step, Gaussian smearing of 0.2 eV and a dipole correction. Each gas is one molecule in a box, at the same cutoff. Structures were converged on r²SCAN+rVV10's own forces, to 0.03 eV/Å unless a doubt says otherwise, by our optimiser, in which a learned potential only chooses the next point. Each energy is then a single point with a search for lower electronic states, magnetic ones included. The values in rev-vdW-DF2 and RPBE are such single points on r²SCAN+rVV10's structures, and not those methods' own minima or saddles. RPBE has no dispersion term, so can put a state that dispersion binds, as it does a large adsorbed molecule, far too high.", "search": "Paths were searched with the potential PET-MAD (PET-MAD-S 1.6, learned from r²SCAN without spin), with D3(BJ) added. From 2 choices of reacting atoms it relaxed 80 poses with the bonds half made, tried to climb from 0 of them to saddles, and drove the bonds from 26 other starts, and found 0 paths. The choices were of these sorts: with Cl pulled along the terrace; with Cl pulled off the terrace. One of the lowest paths was then tried in DFT. Each saddle has a negative curvature in DFT, and was followed down on both sides. A lower path, or another reaction altogether, may exist. Beside those counts, a second search from 20 new starts, with another learned potential, offered DFT two further paths. A further search with the first potential set a terrace's Cl down all around the group, and pulled it in from 7 places where it came to rest. The path that is given came from this last search, and the count of DFT's tries is of its paths alone. The path leaves out a move of over 1 Å on the terrace. So a learned potential tried 261 hops, turns and uptakes, in search of a whole route, with any minima that the terrace's symmetry or an exchange of like atoms relates taken as one. DFT sized 2 routes, by a few steps of relaxation at new minima, and across the proposed modes of new saddles.", "zero_point_terms": "They are harmonic, from the vibrations of 8 atoms at and around the reacting bonds, with all the others held.", "warnings": "The optimiser's points go through the program's interface for dynamics, which can warn of a trajectory's energy whenever the search jumps to an unrelated structure. A real change of electronic state at a given structure shows against its single point, and is then listed as a doubt."}, "known_errors": ["This sort of step hasn't been checked against measurements. In a related check of 14 measured bonds of H, O, Cl and I atoms to metals, r²SCAN+rVV10 overbound by a mean 12% (28% in the four with a halogen), where RPBE erred by 5%.", "In 25 such steps whose site and path were searched again, from other seeds and harder, the barrier moved by a mean 0.09 eV (16%). It fell by 0.1 to 0.2 eV in four, and rose by 0.1 to 0.5 eV in six. ", "Energies are electronic ones, extrapolated to no smearing, with no zero-point, thermal or entropy terms and no spin–orbit coupling. They hold for this slab and coverage, and the slab's size wasn't varied for this case.", "The adatom stands for one that a step edge, an ion or earlier etching has supplied, and the cost of making it isn't included. Real metals often etch through a thicker reacted layer, or as dimers and trimers, which weren't calculated."], "reacting_bonds": {"mechanism_searched": "The adatom binds one more Cl, which may also stay bound to the terrace. The path ends at the adsorbed TaOCl₃, if that has a minimum, and the desorption is then given only as an energy.", "bonds_to_form": ["Ta65–Cl69"]}, "outcome": "One saddle was found on the path. The step's largest rise is from the surface before the step to the products apart. The barrier counts from before a move of 3.9 Å to the path's start, whose own saddle wasn't located. At the path's end the new ligand is on 3 terrace atoms. ", "values": [{"quantity": "barrier", "definition": "The energy of the saddle less that of the surface before the step. The path itself starts 0.35 eV above the latter, and no saddle between those two was converged.", "eV": {"r²SCAN+rVV10": 0.8, "rev-vdW-DF2": 0.69, "RPBE": 0.77}, "agreement": "The slab's 2 methods with dispersion span 0.11 eV, or 14% of r²SCAN+rVV10's value.", "zero_point_term_to_add_eV": {"r²SCAN+rVV10": -0.01}}, {"quantity": "reverse barrier", "definition": "The energy of the saddle less that of the path's end.", "eV": {"r²SCAN+rVV10": 0.08, "rev-vdW-DF2": 0.09, "RPBE": 0.07}, "agreement": "The slab's 2 methods with dispersion span 0.01 eV.", "zero_point_term_to_add_eV": {"r²SCAN+rVV10": -0.01}}, {"quantity": "largest rise", "definition": "Each method's own largest rise from one state to a later one, between the reactants and the products, among the states that it calculated. In r²SCAN+rVV10 it's from the surface before the step to the products apart.", "eV": {"r²SCAN+rVV10": 5.55, "rev-vdW-DF2": 4.64, "RPBE": 2.92}, "agreement": "The slab's 2 methods with dispersion span 0.91 eV, or 16% of r²SCAN+rVV10's value.", "zero_point_term_to_add_eV": {"r²SCAN+rVV10": 0.0}}, {"quantity": "reaction energy", "definition": "The energy of the products apart less that of the surface before the step. It's negative where the step releases energy. The surface after was relaxed from this path's end, and may not be in its lowest form.", "eV": {"r²SCAN+rVV10": 5.55, "rev-vdW-DF2": 4.64, "RPBE": 2.92}, "agreement": "The slab's 2 methods with dispersion agree on the sign, and span 0.91 eV, or 16% of r²SCAN+rVV10's value. RPBE, without dispersion, has the same sign as r²SCAN+rVV10.", "zero_point_term_to_add_eV": {"r²SCAN+rVV10": 0.0}}, {"quantity": "reaction energy before anything leaves", "definition": "The energy of the path's end less that of the surface before the step. The path's end may not be the adsorbed product's lowest form.", "eV": {"r²SCAN+rVV10": 0.72, "rev-vdW-DF2": 0.6, "RPBE": 0.7}, "agreement": "The slab's 2 methods with dispersion agree on the sign, and span 0.12 eV, or 17% of r²SCAN+rVV10's value. RPBE, without dispersion, has the same sign as r²SCAN+rVV10.", "zero_point_term_to_add_eV": {"r²SCAN+rVV10": 0.0}}, {"quantity": "desorption energy of what leaves", "definition": "The energy of the products apart less that of the path's end. It includes the surface's relaxation afterwards, and no barrier to it was searched for. The path's end may not be the adsorbed product's lowest form.", "eV": {"r²SCAN+rVV10": 4.83, "rev-vdW-DF2": 4.04, "RPBE": 2.22}, "agreement": "The slab's 2 methods with dispersion agree on the sign, and span 0.79 eV, or 16% of r²SCAN+rVV10's value. RPBE, without dispersion, has the same sign as r²SCAN+rVV10.", "zero_point_term_to_add_eV": {"r²SCAN+rVV10": 0.0}}, {"quantity": "reaction energy to the lowest adsorbed product found", "definition": "The energy of the lowest adsorbed product of a separate search, to which no path is given, less that of the surface before the step. In it the adatom is on 3 terrace atoms, and has O at 1.98 Å (on 3 terrace atoms), Cl at 2.48 Å (on 2 terrace atoms), Cl at 2.48 Å (on 2 terrace atoms) and Cl at 2.86 Å (on 3 terrace atoms).", "eV": {"r²SCAN+rVV10": 0.57, "rev-vdW-DF2": 0.4, "RPBE": 0.72}, "agreement": "The slab's 2 methods with dispersion agree on the sign, and span 0.17 eV, or 30% of r²SCAN+rVV10's value. RPBE, without dispersion, has the same sign as r²SCAN+rVV10."}, {"quantity": "desorption energy from the lowest adsorbed product found", "definition": "The energy of the products apart less that of this adsorbed product. No barrier to it was searched for.", "eV": {"r²SCAN+rVV10": 4.98, "rev-vdW-DF2": 4.24, "RPBE": 2.2}, "agreement": "The slab's 2 methods with dispersion agree on the sign, and span 0.74 eV, or 15% of r²SCAN+rVV10's value. RPBE, without dispersion, has the same sign as r²SCAN+rVV10."}], "rate_constants": {"about": "log₁₀ of rates in s⁻¹ over one saddle at one site, by harmonic transition-state theory. Each takes its method's energies, and r²SCAN+rVV10's quantum vibrations of the atoms that the zero-point terms cover, with those under 50 cm⁻¹ raised to that. The spread is that of the methods with dispersion. It isn't the whole error, since tunnelling, other paths, anharmonic motion and the other atoms' entropy are left out. None is given where a barrier is too low for the theory, or from a molecule that the method binds by under 3kT. They haven't been checked against measurements, and aren't rates of growth or etching.", "tables": [{"of": "From the surface before the step over the saddle. The products lie above this saddle, so the whole step can be far slower.", "rates": [{"celsius": 25, "log10_per_second": {"r²SCAN+rVV10": -1.1, "rev-vdW-DF2": 0.8, "RPBE": -0.6}, "spread_in_decades": 1.9}, {"celsius": 250, "log10_per_second": {"r²SCAN+rVV10": 4.7, "rev-vdW-DF2": 5.8, "RPBE": 5.0}, "spread_in_decades": 1.1}, {"celsius": 600, "log10_per_second": {"r²SCAN+rVV10": 7.8, "rev-vdW-DF2": 8.5, "RPBE": 8.0}, "spread_in_decades": 0.7}]}, {"of": "Backwards from the path's end over the saddle.", "rates": [{"celsius": 25, "log10_per_second": {"r²SCAN+rVV10": 11.1, "rev-vdW-DF2": 11.1, "RPBE": 11.4}, "spread_in_decades": 0.0}, {"celsius": 250, "log10_per_second": {"r²SCAN+rVV10": 11.7, "rev-vdW-DF2": 11.7, "RPBE": 11.9}, "spread_in_decades": 0.0}, {"celsius": 600, "log10_per_second": {"r²SCAN+rVV10": 12.0, "rev-vdW-DF2": 12.0, "RPBE": 12.1}, "spread_in_decades": 0.0}]}]}, "states": {"about": "All of these are r²SCAN+rVV10's, unless a key names another method. An atom's number is its place in the cell, and a bonded neighbour is any atom within about 1.3 times the sum of the covalent radii, which at a saddle can be a mere contact. Energies count from the surface before the step, with any arriving gas far away. An imaginary wavenumber is from DFT's curvature along a direction that the optimiser's model gave, so its size is a lower limit. Where a molecule has no bound empty level, its LUMO is a state of its box. A d band's centre is taken from 10 eV below the Fermi level to 5 eV above. The dipole is the whole cell's, and is positive where its positive end is on top.", "in_order": [{"state": "the surface before the step", "is": "a minimum", "energy_eV": 0.0, "lengths_Å": {"Ta65–Cl69": 5.41}, "bonded_neighbours_Å": {"Ta65": "O66 1.95, Cl67 2.32, Cl68 2.72, Ta52 2.71, Ta53 2.74, Ta56 2.95, Ta49 3.25", "Cl69": "Ta51 2.52, Ta62 2.52, Ta63 2.83, Ta50 3.03"}, "bader_charges_e": {"Ta65": 1.08, "Cl69": -0.72}, "work_function_eV": 4.89, "d_band_centres_from_the_fermi_level_eV": {"Ta65": 0.32}, "dipole_e_Å": 0.09}, {"state": "the path's start", "is": "a minimum", "energy_eV": 0.35, "lengths_Å": {"Ta65–Cl69": 3.93}, "other_bonds_since_the_reactants": "Ta49–Cl69 and Ta54–Cl69 formed, and Ta51–Cl69, Ta62–Cl69 and Ta63–Cl69 parted"}, {"state": "the saddle", "is": "a saddle", "energy_eV": 0.8, "lengths_Å": {"Ta65–Cl69": 3.12}, "imaginary_wavenumber_per_cm": 65, "bonded_neighbours_Å": {"Ta65": "O66 1.97, Cl67 2.31, Cl68 2.67, Ta52 2.66, Ta53 2.84, Ta56 2.85, Ta49 3.43", "Cl69": "Ta54 2.53, Ta49 2.60, Ta53 2.77"}, "bader_charges_e": {"Ta65": 1.18, "Cl69": -0.72}, "work_function_eV": 4.82, "dipole_e_Å": 0.14, "other_bonds_since_the_reactants": "Ta49–Cl69, Ta53–Cl69 and Ta54–Cl69 formed, and Ta51–Cl69, Ta62–Cl69 and Ta63–Cl69 parted"}, {"state": "the path's end", "is": "a minimum", "energy_eV": 0.72, "lengths_Å": {"Ta65–Cl69": 2.56}, "bonded_neighbours_Å": {"Ta65": "O66 1.98, Cl67 2.30, Cl69 2.56, Cl68 2.71, Ta52 2.70, Ta53 2.80, Ta56 2.94, Ta49 3.38", "Cl69": "Ta65 2.56, Ta53 2.67, Ta49 2.67, Ta54 2.75"}, "bader_charges_e": {"Ta65": 1.3, "Cl69": -0.73}, "work_function_eV": 4.73, "dipole_e_Å": 0.21, "other_bonds_since_the_reactants": "Ta49–Cl69, Ta53–Cl69 and Ta54–Cl69 formed, and Ta50–Cl69, Ta51–Cl69, Ta62–Cl69 and Ta63–Cl69 parted"}, {"state": "the surface after the step", "is": "a minimum", "work_function_eV": 4.98, "dipole_e_Å": 0.04}, {"state": "the leaving gas", "is": "a molecule of TaOCl₃", "lengths_Å": {"Ta65–Cl69": 2.27}, "bonded_neighbours_Å": {"Ta65": "O66 1.70, Cl67 2.27, Cl68 2.27, Cl69 2.27", "Cl69": "Ta65 2.27"}, "bader_charges_e": {"Ta65": 2.54, "Cl69": -0.55}, "homo_lumo_gap_eV": {"r²SCAN+rVV10": 5.18}}]}, "structures": {"about": "Positions in Å of the reacting groups and the atoms that hold them, with the vacuum along +z. The minima and saddles are r²SCAN+rVV10's. The slab is periodic in its plane, so two bonded atoms may be printed a cell apart.", "the path's start": "Ta49 3.88 5.41 13.04; Ta50 2.70 8.13 12.92; Ta52 4.80 2.62 12.90; Ta53 6.65 5.55 12.81; Ta54 5.69 8.15 12.99; Ta56 7.69 2.66 12.89; Ta57 9.44 5.33 13.00; Ta64 1.89 2.65 12.93; Ta65 6.01 3.89 14.95; O66 7.77 4.32 14.25; Cl67 5.73 3.62 17.24; Cl68 3.33 3.68 14.84; Cl69 4.10 7.33 14.84", "the saddle": "Ta49 3.78 5.38 13.00; Ta50 2.79 8.11 12.91; Ta52 4.80 2.59 12.88; Ta53 6.60 5.51 12.85; Ta54 5.72 8.19 12.93; Ta56 7.70 2.67 12.90; Ta57 9.40 5.31 13.01; Ta64 1.89 2.64 12.93; Ta65 6.03 3.71 14.96; O66 7.76 4.34 14.27; Cl67 5.89 2.75 17.06; Cl68 3.36 3.68 14.86; Cl69 5.07 6.67 14.85", "the path's end": "Ta49 3.76 5.45 13.01; Ta50 2.78 8.12 12.89; Ta52 4.81 2.62 12.93; Ta53 6.63 5.50 12.81; Ta54 5.67 8.15 12.93; Ta56 7.67 2.67 12.90; Ta57 9.41 5.32 13.01; Ta64 1.89 2.64 12.93; Ta65 5.99 3.88 15.00; O66 7.78 4.33 14.27; Cl67 5.96 2.67 16.97; Cl68 3.29 3.70 14.85; Cl69 5.33 6.35 14.98"}, "run_times": ["search for an adatom's site with the learned potential PET-MAD and D3(BJ), 2 runs (69 atoms): 369 to 404 s each on 16 vCPUs (AMD EPYC, Intel Xeon).", "r²SCAN+rVV10 relaxation, with the learned potential PET-MAD choosing the steps, 12 runs (64 to 69 atoms): 294 to 1,305 s each on 16 vCPUs (AMD EPYC, AMD EPYC 9755, Intel Xeon, Intel Xeon 6975P-C).", "r²SCAN+rVV10 single point, with a search for lower electronic states, 21 runs (64 to 69 atoms): 1,976 to 9,040 s each on 16 vCPUs (AMD EPYC, AMD EPYC 9755, Intel Xeon, Intel Xeon 6975P-C).", "r²SCAN+rVV10 relaxations of a molecule in the DFT code, from several shapes and spins (5 atoms): 1,097 s on 8 vCPUs (Intel Xeon).", "search for the step's paths with the learned potential PET-MAD and D3(BJ), 2 runs (69 atoms): 1,935 to 2,950 s each on 16 vCPUs (AMD EPYC, Intel Xeon).", "starts for a second search with the learned potential PET-MAD and D3(BJ), 2 runs (69 atoms): 198 to 334 s each on 8 vCPUs (AMD EPYC, Intel Xeon).", "searches for saddles and their ends with a learned potential, and not DFT, 7 runs (69 atoms): 110 to 210 s each on one shared H100.", "single points on a second search's paths with the learned potential PET-MAD and D3(BJ), 2 runs (69 atoms): 71 to 75 s each on 4 vCPUs (AMD EPYC, Intel Xeon).", "r²SCAN+rVV10 search for saddles and their ends in the DFT code, with the learned potential PET-MAD choosing the steps, 3 runs (69 atoms): 3,250 to 18,039 s each on 16 vCPUs (AMD EPYC, Intel Xeon, Intel Xeon 6975P-C).", "search for the lowest product with the learned potential PET-MAD and D3(BJ) (69 atoms): 95 s on 16 vCPUs (AMD EPYC).", "r²SCAN+rVV10 relaxation of a molecule in the DFT code, with the learned potential PET-MAD choosing the steps, 4 runs (5 atoms): 28 to 78 s each on 8 vCPUs (AMD EPYC, AMD EPYC 9755, Intel Xeon, Intel Xeon 6975P-C).", "r²SCAN+rVV10 single point of a molecule in the DFT code, with a search for lower electronic states, 4 runs (5 atoms): 83 to 124 s each on 8 vCPUs (AMD EPYC, AMD EPYC 9755).", "rev-vdW-DF2 single point of a molecule in the DFT code, with a search for lower electronic states (5 atoms): 73 s on 8 vCPUs (Intel Xeon).", "RPBE single point of a molecule in the DFT code, with a search for lower electronic states (5 atoms): 70 s on 8 vCPUs (Intel Xeon).", "rev-vdW-DF2 single point, with a search for lower electronic states, 2 runs (69 atoms): 1,227 to 1,560 s each on 16 vCPUs (AMD EPYC 9755, Intel Xeon 6975P-C).", "RPBE single point, with a search for lower electronic states, 3 runs (64 to 69 atoms): 906 to 1,366 s each on 16 vCPUs (AMD EPYC 9755, Intel Xeon 6975P-C).", "a run of the DFT code that needed more memory, 3 runs (64 atoms): 1,265 to 3,394 s each on 16 vCPUs (Intel Xeon, Intel Xeon 6975P-C).", "rev-vdW-DF2 single point, with a search for lower electronic states (64 atoms): 1,310 s on 32 vCPUs (Intel Xeon).", "r²SCAN+rVV10 force constants by finite differences in the DFT code, 9 runs (64 to 69 atoms): 1,594 to 8,402 s each on 16 vCPUs (AMD EPYC 9755, Intel Xeon, Intel Xeon 6975P-C, Intel Xeon Platinum 8375C, Intel Xeon Platinum 8488C).", "r²SCAN+rVV10 force constants by finite differences in the DFT code (5 atoms): 253 s on 8 vCPUs (Intel Xeon).", "rev-vdW-DF2 single points on 4 structures in the DFT code, with a search for lower electronic states (69 atoms): 2,058 s on 32 vCPUs (Intel Xeon 6975P-C).", "RPBE single points on 4 structures in the DFT code, with a search for lower electronic states (69 atoms): 3,921 s on 16 vCPUs (Intel Xeon 6975P-C).", "search for paths from an adatom's other sides with the learned potential PET-MAD and D3(BJ) (69 atoms): 855 s on 16 vCPUs (Intel Xeon).", "rev-vdW-DF2 single points on 3 structures in the DFT code, with a search for lower electronic states (69 atoms): 1,688 s on 32 vCPUs (AMD EPYC 9755).", "RPBE single points on 3 structures in the DFT code, with a search for lower electronic states (69 atoms): 2,036 s on 16 vCPUs (AMD EPYC).", "relaxations with a learned potential, and not DFT (69 atoms): 1 s on one shared H100.", "r²SCAN+rVV10 rough relaxation of a proposed minimum in the DFT code, with the learned potential PET-MAD choosing the steps, 2 runs (69 atoms): 452 to 605 s each on 16 vCPUs (AMD EPYC 9755).", "r²SCAN+rVV10 rough relaxation of a proposed saddle across its mode in the DFT code, with the learned potential PET-MAD choosing the steps, 3 runs (69 atoms): 272 to 507 s each on 16 vCPUs (AMD EPYC 9755, Intel Xeon 6975P-C)."]}